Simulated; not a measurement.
{"formula": "CaTcO4", "space_group": "I4_1/a", "property": "magnetic ground state among collinear orders", "method": {"name": "r²SCAN", "program": "dft", "known_error": "On insulators without a U in our tests, it told rightly whether a magnet has a net moment or is an antiferromagnet in 124 of 135, missed measured ordered moments by 0.4 μB on average, and gave an order to 9 of 22 that really have none. Its competing phases and elements may have used any of our builds. Put on one zero, their energies agreed within 0.13 meV per atom in nine of ten, but about one magnetic run in fifty ended in another state."}, "notes": ["The moments are spins alone, and a site's is that within a sphere whose radius is about 0.4 of its atom's shortest bond. That holds only a third to three quarters of a 4d or 5d ion's spin."], "caution": "Some of these results are doubtful; see the notes after them.", "values": {"magnetic_order": "antiferromagnetic", "kind_of_order_is_decided_in_this_method": true, "net_moment_μB_per_formula_unit": 0.0, "site_moments_μB": {"Tc": [0.41, -0.41], "O": [0.06, -0.06]}, "list_of_orders": [{"order": "the ground state's order (spins opposed in all of the Tc–Tc pairs at 3.87 Å and none at 5.21 Å)", "energy_meV_per_magnetic_atom": -12.3}, {"order": "spins opposed in 3/4 of the Tc–Tc pairs at 3.87 Å and half at 5.21 Å", "energy_meV_per_magnetic_atom": -9.5}, {"order": "spins opposed in half of the Tc–Tc pairs at 3.87 Å and none at 5.21 Å", "energy_meV_per_magnetic_atom": -5.9}, {"order": "spins opposed in half of the Tc–Tc pairs at 3.87 Å and all at 5.21 Å", "energy_meV_per_magnetic_atom": -4.9}, {"order": "parallel spins", "energy_meV_per_magnetic_atom": 0}]}, "structure": {"origin_choice": 2, "cell": {"a": 5.207, "c": 11.466}, "sites": [["Ca", "4a", 0, 0.25, 0.125], ["Tc", "4b", 0, 0.25, 0.625], ["O", "16f", 0.1525, -0.0007, 0.2959]], "relaxed_in": "r²SCAN", "starting_structure": "a calculated one from the Open Quantum Materials Database"}, "ground_state": {"method": "r²SCAN", "program": "dft", "energy_above_hull_meV_per_atom": 0}, "notes_on_the_results": {"notes": ["By their coarse meshes of k-points, the list's energies can be several meV off.", "Spins are opposed in all of the Tc–Tc pairs at 3.87 Å and in none at 5.21 Å. The spins form alternating (001) layers, 2.9 Å apart.", "This is the lowest state found from seven collinear starts. The list's distances and energies, per Tc, are from rougher runs with fewer k-points, on the structure relaxed from parallel spins. With the full k-points, and relaxed only where that promised a gain, this state lies 12.3 meV per Tc below parallel spins. Relaxing this order promised next to no gain, so its structure is the one to which the parallel start relaxed. The list leaves out further states, from −3.4 up. In the list, the state at 0 is a metal.", "Without a U, the gap in r²SCAN of a compound with moments on an open d shell can be several times too narrow."]}}